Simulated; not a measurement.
{"formula": "AgCu2PS4", "space_group": "Pmn2_1", "property": "point defect", "of": {"defect": "F on S's site", "site": ["S", "4b", 0.2204, 0.6624, 0.6334]}, "method": {"name": "r²SCAN supercell at one k-point, searched from several starting structures in PBEsol, corrected for its size, and set against HSE06's band edges", "program": "VASP 6.6.1, with our DFT code for the band edges and the permittivity, and pydefect 0.10.1 for the correction", "known_error": "Twenty donors' levels were 0.15 eV from measured ones on average, but the seven deeper than 0.1 eV were 0.4 off and the worst 1.4; formation energies were 0.5 eV off for Schottky and Frenkel pairs, nearly all in halides, and a like calculation of neutral oxygen vacancies was 0.8 eV off."}, "notes": ["F₂ is taken as no richer than at 1000 K and 1 bar, and all else is at 0 K.", "The remaining notes are on the crystal's structure and ground state.", "r²SCAN puts Cu's and Ag's filled d levels too high, so such a compound's gap is typically 0.6 to 1.1 eV too narrow, and can close."], "caution": "Some of these results are doubtful; see the notes after them.", "structure": {"cell": {"a": 7.634, "b": 6.267, "c": 6.176}, "sites": [["Ag", "2a", 0, 0.1481, 0], ["Cu", "4b", 0.2486, 0.3189, 0.501], ["P", "2a", 0, 0.813, 0.5087], ["S", "2a", 0, 0.1344, 0.5936], ["S", "2a", 0, 0.7789, 0.1741], ["S", "4b", 0.2204, 0.6624, 0.6334]], "relaxed_in": "r²SCAN", "starting_structure": "a calculated one from the Materials Project"}, "values": {"host_band_gap_eV": 2.42, "stable_charges": [1, -1], "transition_levels": [{"charges": "+1/-1", "above_valence_band_eV": 1.25, "below_conduction_band_eV": 1.17}], "formation_energy_with_fermi_level_at_valence_band_top_eV": {"+1": 0.29, "-1": 2.8}, "formation_energy_with_fermi_level_in_mid_gap_eV": 1.5, "growth_for_these_energies": {"favours_the_defect": "most", "chemical_potentials_from_elements_at_0_K_eV": {"F": -3.33, "S": -0.51}, "in_equilibrium_with": ["elemental Ag", "solid Cu₃PS₄ from the Materials Project", "solid Cu₂P₇ from the Materials Project", "solid PF₅ from the Materials Project"]}}, "ground_state": {"method": "r²SCAN", "program": "our DFT code", "energy_above_hull_meV_per_atom": 0, "magnetic_order": "none"}, "notes_on_the_results": {"notes": ["Charges from +1 to −1 were calculated, in a supercell of 64 atoms whose images lie 11.6 Å apart. There, at one mean-value k-point, away from Γ, VASP relaxed eleven defect structures with PBEsol, and then, with r²SCAN, the best at each charge that the defect held. A relaxation stops, often at its first step in the second functional, once it is predicted to gain under 4 meV more in the first or 8 meV in the second, and that gain is counted. One that runs out of steps may have up to 50 meV left. The size correction (after Kumagai and Oba) uses a static permittivity of 9.3 to 9.8 by axis. Of three sites it is on the one that is lowest at a charge of +1, by 0.09 and 0.45 eV in PBEsol. Its other charges were started only there, and on another site its levels may differ.", "Aligned by the mean electrostatic potential, HSE06's valence-band top lies 0.68 eV below r²SCAN's, and its conduction-band bottom 0.20 eV above r²SCAN's, whose gap is 1.54 eV with the supercell's settings. Unless it is said below, a deep level stays put while those edges move, so its depth changes by that edge's shift.", "The level (+1/−1) takes more than one electron at once (negative U), and there the charge 0 lies 1.07 eV higher.", "At a charge of +1, it has 1 P at 1.59 Å, where S had 1 P at 2.08 Å, 2 Cu at 2.29 to 2.31 Å and 1 Ag at 2.58 Å, and lies 0.6 Å off the site, and 2 Cu atoms have moved 0.6 to 0.8 Å away from the defect's site. At a charge of −1, it has 2 Cu at 2.09 to 2.15 Å and 1 Ag at 2.34 Å, where S had 1 P at 2.08 Å, 2 Cu at 2.29 to 2.31 Å and 1 Ag at 2.58 Å, and lies 0.9 Å off the site.", "These further numbers aren't settled. At a charge of 0 the search for a trapped electron found one that is bound by 0.49 eV, but only 19% of it lies on its leading atom. The distortion that traps the electron costs 0.62 eV, so that its light would peak at 1.31 eV.", "With the Fermi level at the valence-band top, the formation energy is 2.62 eV at a charge of 0. By these runs that charge is never stable.", "Only the nearest neighbours are listed, so longer bonds may be left out. HSE06 often makes so wide a gap too narrow, by a few tenths of an eV or, in the widest, by over 2 eV, so levels may lie further from one edge or both than is given, and one just inside the true gap may be missed. The edges' error also passes into the formation energies of charged states, and of those with a shallow or localised carrier."]}, "run_times": {"this_property": ["Our DFT code, r²SCAN single point (16 atoms, 36 k-points): 14 s on 4 vCPUs (AMD EPYC).", "Our DFT code, HSE06 single point with band energies (16 atoms, 36 k-points, bands at 4 k-points): 96 s on 16 vCPUs (AMD EPYC).", "Our DFT code, r²SCAN single point with band energies (16 atoms, 64 k-points, bands at 4 k-points): 18 s on 4 vCPUs (AMD EPYC).", "Our DFT code, r²SCAN DFPT Γ-point phonons, permittivity and Born charges with their ground state (16 atoms, 54 k-points, 54-point k-mesh for the density and further k-points of its own for the field's response): 81 s on 16 vCPUs (AMD EPYC).", "pydefect, finite-size charge corrections, 13 runs: 2 s each on 4 vCPUs (Intel Xeon), summing to 26 s.", "Its runs, timed or not, include those on the perfect crystal, and any on an element, but not those behind its hull of competing phases."]}}